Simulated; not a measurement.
{"step": "SiBr* → Br* + Si*", "face": "C54-TiSi₂(131)", "about": "Part of a network of reactions for the thermal atomic layer deposition of TiSi2 on itself. The slab was cut from the crystal at rev-vdW-DF2's lattice (a = 4.805, b = 8.267, c = 8.541 Å), and is 7.5 Å thick, with its lowest 50% of atoms held and Si and Ti outermost. In rev-vdW-DF2 its surface energy is 10% above that of the lowest face that was tried, (111), at chemical potentials midway between those of the film's equilibria with its two neighbouring solids. In rev-vdW-DF2's tests of this slab with Cl, CO and an adatom, a finer k-mesh than the energies' moved an energy of adsorption by up to 0.01 eV (0.8%), a wider cell (where the site was the same) by 0.008 eV (0.5%), and more held layers by 0.01 eV (0.7%), where the percentages are of those energies' mean size. By rev-vdW-DF2's static energies this ending would take up more Si even at the film's Si-poor limit, so a lone fragment here binds to a face that would probably be partly covered. The film is taken to be this form of the crystal, though it may grow in another, or be amorphous.", "method": "Plane-wave PAW DFT in our DFT code. rev-vdW-DF2 made the structures and vibrations, from starts that learned potentials proposed, and r²SCAN+rVV10, optB88-vdW and RPBE are single points on those structures. optB88-vdW is close kin to rev-vdW-DF2, so their agreement shows little, and RPBE has no dispersion, so it binds large fragments too weakly. A star marks what is adsorbed. Each fragment is alone in its cell on a clean face, where a film that grows is crowded and rough. Energies are electronic, with no zero-point energy unless they say so. The slab is Ti24Si48, with its lowest 36 atoms held, in a cell of 1.11 nm² by 25 Å, with a dipole correction. Its k-mesh is 2×2 shifted for structures and 3×3 shifted for energies, which are extrapolated from a Gaussian smearing of 0.2 eV. Each energy had a search for lower electronic states. rev-vdW-DF2's also tested for a magnet, and the other methods have spin only where it found one. Wavenumbers are with the slab held still, so by the reduced mass the stretch of a bond to one of its atoms is too low, by up to about half where that atom is much the lighter. Reactants and products are each at their lowest found, and apart, from runs that aren't among those timed here. Atoms count as bonded within 1.22 times the sum of their covalent radii plus 0.1 Å, and hollows of different stacking aren't told apart.", "search": "The learned potential PET-MAD began 18 scans and 40 guesses with the bonds half made, and refined the lowest, which it also tried at 24 other places. Another learned potential climbed from 32 copies of the lowest tops. DFT tried 3 of the lowest paths, and a lower one may exist. Moves between sites and conformers are taken to be faster than the step. One calculator jumped between all these structures, which is the likely cause of any warning on its trajectory's energy.", "known_errors": ["Against 15 barriers of small molecules on Ru, Rh, Ir and NiAl, derived from measurements (three are those of functionals that match molecular beams, one of them RPBE), the mean absolute error was 0.41 eV (46% of the mean size) in rev-vdW-DF2, 0.50 (55%) in r²SCAN+rVV10, 0.35 (39%) in optB88-vdW and 0.16 (18%) in RPBE. On average rev-vdW-DF2 put the 7 from the gas 0.56 eV (77%) too low, the 5 splittings on the surface 0.29 eV (31%) too low and the 3 recombinations 0.28 eV (22%) too high. In rev-vdW-DF2, 29 differences between them of over 0.2 eV (0.87 on average) were 58% off, and 86% had the right sign. So rev-vdW-DF2 missed our pass mark (0.2 eV and 25%, with differences under 50% off and 85% right in sign). RPBE met it. Trends between faces are barely tested. No measured case had a halogen, a precursor or a large ligand, or was on Mo or a silicide.", "A random 162 steps were searched again on PET-MAD alone, about three times as hard and from another seed. In rev-vdW-DF2 its top was over 0.1 eV lower (about 14% of a typical barrier) in 24, and that much higher in 11. Only 10 of the lower ones were converged saddles that lead to the products, and those were at most 0.5 eV lower.", "As a test of the program alone, VASP made r²SCAN+rVV10 single points on the same structures for 1099 steps of smaller fragments without spin. Its barriers differed from our DFT code's by a mean 0.004 eV (0.6% of their mean size), and by at most 0.03."], "outcome": "The top is a saddle that was converged on DFT's forces, with a negative curvature along its mode. DFT relaxations from its two sides gave the structures before and after it. Those could stop at 0.05 eV/Å, so either may be a shelf and no true minimum.", "top_above_the_reactants_eV": {"r²SCAN+rVV10": 0.18, "optB88-vdW": 0.13}, "reaction_energy_eV": {"rev-vdW-DF2": -1.38, "r²SCAN+rVV10": -1.57, "optB88-vdW": -1.38, "RPBE": -1.48, "range": "0.19 eV, 13% of their mean size (0.19 eV without RPBE)", "signs": "agree"}, "rates": {"about": "By transition-state theory, at kT/h over the highest in free energy of the top and the two sides, with no tunnelling, diffusion or count of equivalent paths. Where two fragments meet, a constant is per site, and is to be multiplied by both coverages. The adsorbate's atoms vibrate harmonically on a rigid slab, with imaginary modes and those under 50 cm⁻¹ raised to that, which understates the entropy of what is loosely bound.", "°C": [200, 300, 400], "forward": {"rev-vdW-DF2_zero_point_change_to_the_top_eV": -0.01, "rev-vdW-DF2_prefactor_over_the_top_at_300_°C_per_s": "5.3e+12", "log10_rate_constant_per_s": {"rev-vdW-DF2": [11.3, 11.5, 11.7], "r²SCAN+rVV10": [10.9, 11.2, 11.5], "optB88-vdW": [11.4, 11.7, 11.9], "RPBE": [11.4, 11.6, 11.8], "range": [0.5, 0.5, 0.4], "range_without_RPBE": [0.5, 0.5, 0.4]}}, "backward": {"rev-vdW-DF2_zero_point_change_to_the_top_eV": -0.02, "rev-vdW-DF2_prefactor_over_the_top_at_300_°C_per_s": "6.7e+12", "log10_rate_constant_per_s": {"rev-vdW-DF2": [-3.2, -0.4, 1.6], "r²SCAN+rVV10": [-5.7, -2.4, -0.1], "optB88-vdW": [-3.1, -0.3, 1.7], "RPBE": [-4.3, -1.3, 0.8], "range": [2.6, 2.1, 1.8], "range_without_RPBE": [2.6, 2.1, 1.8]}}}, "in_rev-vdW-DF2": {"apart": {"SiBr*": "Si to 1 Si and 2 Ti; Br to 1 Ti", "Br*": "Br to 1 Ti", "Si*": "Si to 3 Si and 2 Ti"}, "along_the_path": {"before": {"eV_against_the_top_on_the_structures_mesh": -0.16, "parting_Si1–Br2_Å": 2.52, "bonded": "Si to 1 Si and 2 Ti; Br to 1 Ti"}, "top": {"eV_against_the_top_on_the_structures_mesh": 0.0, "parting_Si1–Br2_Å": 3.2, "bonded": "Si to 1 Si and 1 Ti; Br to 1 Ti"}, "after": {"eV_against_the_top_on_the_structures_mesh": -0.89, "parting_Si1–Br2_Å": 5.28, "bonded": "Si to 2 Si and 2 Ti; Br to 1 Ti"}}, "at_the_top": {"bonds_to_the_slab_Å": {"Si1–Si(s)": [2.42], "Si1–Ti(s)": [2.56], "Br2–Ti(s)": [2.42]}, "bader_charge_e": -0.53, "bader_charges_e": {"Si1": 0.01, "Br2": -0.54}, "work_function_eV": {"clean": 4.38, "with_it": 4.87}, "d_band_centre_of_the_bonded_atoms_when_clean_eV": 1.09, "largest_move_of_a_slab_atom_Å": 0.16, "wavenumbers_cm-1": "107i 38 43 133 175 266", "structure_Å": "Si1 0.00 0.00 1.66; Br2 -1.69 2.58 2.50; Ti(s) -0.99 -0.32 -0.67; Si(s) 0.68 1.52 -0.09; Ti(s) -1.91 2.65 0.09"}}, "run_times": ["a search for a fragment's poses with the learned potential PET-MAD (74 atoms): 199 s on 16 vCPUs (Intel Xeon).", "a search for a step's saddles with the learned potential PET-MAD (74 atoms): 453 s on 16 vCPUs (AMD EPYC).", "rev-vdW-DF2 search for a saddle and its ends in our DFT code, with the learned potential PET-MAD choosing the steps, 2 runs (74 atoms): 381 to 755 s each on 16 vCPUs (AMD EPYC, Intel Xeon).", "rev-vdW-DF2 relaxation of a slab in our DFT code (72 atoms): 31 s on 16 vCPUs (AMD EPYC).", "rev-vdW-DF2 single point on a slab in our DFT code, with a search for lower electronic states, 3 runs (72 to 74 atoms): 14 to 344 s each on 16 vCPUs (AMD EPYC).", "r²SCAN+rVV10 single point on a slab in our DFT code, with a search for lower electronic states, 2 runs (72 to 74 atoms): 104 to 130 s each on 16 vCPUs (AMD EPYC).", "optB88-vdW single point on a slab in our DFT code, with a search for lower electronic states, 2 runs (72 to 74 atoms): 31 to 39 s each on 16 vCPUs (AMD EPYC).", "RPBE single point on a slab in our DFT code, with a search for lower electronic states, 2 runs (72 to 74 atoms): 28 to 40 s each on 16 vCPUs (AMD EPYC, Intel Xeon).", "searches for saddles and their ends with a learned potential, and not DFT (74 atoms): 20 s on one shared H100.", "rev-vdW-DF2 force constants of an adsorbate by finite differences in our DFT code (74 atoms): 205 s on 16 vCPUs (Intel Xeon)."]}